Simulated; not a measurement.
{"material": "amorphous Si₇₆Ca₂₄ oxynitride with 52% N", "nominal_atomic_percent": {"Ca": 10.01, "N": 30.3, "O": 27.97, "Si": 31.71}, "how_its_cells_were_made": "The learned potential PET-MAD-S 1.6 cooled 6 melts of about 99 atoms (starting temperature 3800 to 4300 K) at 83 to 94 K/ps, with its pressure corrected to DFT's, to 45% of their starting temperature, and then to 300 K in a few ps. VASP, in r²SCAN+rVV10 without spin, then relaxed each glass's atoms and volume at 0 K. Springs kept the hot anions from pairing. So fast a quench leaves more disorder than a real glass has, and the composition may really crystallise or unmix.", "cell": "Number 5 of 6. One cell's values scatter about the glass's.", "atoms_in_the_cell": {"Ca": 10, "N": 30, "O": 29, "Si": 32}, "structure": {"method": "A learned potential's quench, last relaxed in r²SCAN+rVV10 by our DFT code.", "cubic_cell_side_angstrom": 10.669, "positions_angstrom": {"Ca": [[1.19, 8.7, 1.47], [5.42, 7.45, 6.11], [2.14, 6.74, 7.95], [2.05, 9.35, 5.86], [8.91, 10.41, 0.86], [9.51, 8.34, 6.64], [2.89, 2.58, 3.54], [7.8, 1.9, 7.23], [1.98, 4.8, 0.54], [4.95, 9.94, 1.2]], "N": [[3.45, 0.8, 5.41], [9.13, 4.0, 2.24], [5.81, 7.76, 1.06], [5.03, 9.15, 9.42], [9.79, 9.07, 2.64], [10.37, 2.14, 0.4], [9.37, 4.56, 7.18], [4.1, 4.38, 2.12], [6.05, 2.44, 1.22], [8.54, 0.04, 4.7], [9.68, 1.28, 2.79], [9.8, 2.46, 5.21], [1.37, 1.76, 6.82], [7.45, 6.6, 7.05], [4.63, 4.13, 9.97], [4.27, 4.03, 4.94], [7.26, 2.52, 3.74], [8.35, 6.46, 2.19], [10.43, 8.97, 10.32], [0.87, 0.53, 9.33], [8.42, 4.76, 4.93], [6.98, 0.03, 10.4], [0.08, 6.44, 0.8], [4.31, 5.52, 7.39], [0.63, 10.65, 4.64], [3.94, 2.78, 7.55], [9.69, 6.87, 8.59], [6.91, 10.64, 2.5], [8.14, 7.14, 10.42], [9.34, 4.58, 10.17]], "O": [[3.78, 6.65, 9.88], [7.6, 8.76, 8.41], [6.49, 3.96, 6.76], [6.46, 0.29, 7.7], [0.57, 4.88, 4.92], [1.13, 3.29, 2.29], [9.88, 2.49, 8.56], [3.67, 8.46, 7.2], [1.85, 0.44, 1.21], [3.32, 8.21, 1.76], [7.62, 8.28, 4.03], [0.69, 9.1, 7.65], [1.2, 7.21, 6.02], [7.67, 2.49, 9.71], [3.64, 9.12, 4.11], [9.95, 7.09, 4.37], [1.85, 7.05, 3.54], [4.95, 1.55, 9.74], [2.39, 8.96, 9.51], [2.46, 2.52, 10.13], [5.87, 9.93, 4.94], [3.29, 0.26, 8.03], [4.71, 0.98, 3.17], [4.43, 6.62, 3.9], [6.02, 6.6, 9.22], [6.37, 5.02, 3.39], [1.04, 5.0, 8.82], [6.54, 5.13, 0.79], [9.89, 0.57, 7.03]], "Si": [[10.0, 10.42, 3.62], [4.44, 10.59, 4.47], [9.27, 2.92, 10.01], [0.25, 1.36, 8.06], [0.77, 6.5, 4.68], [4.72, 5.54, 8.99], [4.71, 4.07, 6.56], [0.84, 9.51, 9.18], [7.82, 7.12, 8.68], [7.09, 6.7, 1.03], [7.79, 4.23, 3.44], [5.1, 7.64, 10.24], [1.31, 1.39, 0.06], [10.11, 5.19, 8.65], [3.63, 9.42, 8.5], [0.18, 1.16, 5.73], [3.09, 1.44, 6.88], [7.78, 5.06, 6.52], [6.45, 1.61, 10.42], [8.95, 7.7, 3.2], [6.29, 1.53, 2.67], [3.38, 7.69, 3.25], [4.75, 4.95, 3.61], [9.43, 5.38, 1.14], [7.22, 9.88, 3.97], [3.92, 2.71, 9.28], [9.87, 7.39, 10.29], [10.31, 2.7, 2.05], [6.57, 9.96, 8.93], [5.31, 4.07, 0.97], [8.67, 1.68, 4.13], [9.88, 4.16, 5.56]]}}, "density": {"method": "The volume that VASP's r²SCAN+rVV10 gave after the learned potential's quench.", "known_error": "It was 4% from the measured density (root mean square) in 45 oxide glasses and dense films.", "g_per_cm3": 2.99}, "thermal_conductivity": {"method": "Calculated by the harmonic theory of Allen and Feldman, in r²SCAN+rVV10 without spin, by our plane-wave PAW DFT code. That relaxed the cell's atoms again at its volume, to 0.003 eV/Å, and found its force constants by perturbation theory, at 500 eV and Γ. They were interpolated to 4×4×4 wavevectors, with the long-ranged forces of the Born charges. A mode's diffusivity sums its couplings to the others by the heat flux, and we gave that sum's delta function a Gaussian's standard deviation of 1.5 meV, which is four spacings of the lower half of the modes. The modes have Bose–Einstein statistics, and the structure is frozen at every temperature. Anharmonicity, the long free paths of sound waves, any electrons' heat and a film's interfaces are left out.", "known_error": "It usually reads low, and it failed its check on films. For about 55 bulk oxide glasses at room temperature, it gave a median 0.8 of the measured value, and 0.65 to 1.1 for eight in ten. About a quarter of those were measured as diffusivities, which we multiplied by our own heat capacities. For 19 oxide and nitride films the median was 0.8 too, but that range was 0.5 to 1.6, and it predicted the changes between one laboratory's films no better than assuming none. In–Zn and In–Ga–Zn oxides read 0.45 to 0.75, and no oxide of Hf or Zr could be checked. Other temperatures are nearly unchecked, and the cold values can be much lower still, as Si₃N₄'s was at 100 K.", "at_300_k_w_per_m_k": 1.08, "along_x_y_and_z_at_300_k_w_per_m_k": [1.09, 1.12, 1.04], "by_temperature_w_per_m_k": {"100 K": 0.457, "150 K": 0.692, "200 K": 0.864, "250 K": 0.989, "300 K": 1.08, "400 K": 1.21, "500 K": 1.28, "600 K": 1.33}}, "dielectric_response": {"method": "Perturbation theory in r²SCAN+rVV10 by our DFT code, on a shifted 2×2×2 mesh, with the ions' part from the harmonic modes at Γ. One soft mode can dominate that part in a cell.", "known_error": "These weren't themselves checked against measurements. In 356 oxide cells both constants were a median 2% above those of a method in VASP, whose static constant erred by about 25% against measured oxides. That one was 1.6 to 1.8 times too high for five of nine films with much La or Zr, and only 0.4 to 0.6 of the four highest measured constants, those of Nb₂O₅, SrTa₂O₆, LaLuO₃ and a bismuth borate.", "electronic_dielectric_constant": 3.38, "static_dielectric_constant": 9.68, "mean_born_charges_e": {"Ca": 2.45, "N": -2.28, "O": -1.97, "Si": 3.16}}, "run_times": ["r²SCAN+rVV10 relaxation, perturbation theory with a field and Allen–Feldman sums in our DFT code (101 atoms): 366 s on 16 vCPUs (AMD EPYC)."]}